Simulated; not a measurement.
{"formula": "TiSn9O20", "space_group": "C2/m", "property": "lattice thermal conductivity", "of": {"temperature_K": 300}, "method": {"name": "the phonons' Boltzmann equation with three-phonon, four-phonon and isotope scattering, and wave-like tunnelling between branches, on forces from r²SCAN", "program": "The DFT code, phono3py 4.13 and FourPhonon 1.3, with our own scripts for the force constants", "known_error": "In our test of r²SCAN near 300 K on 44 crystals that are bonded in three dimensions, it lay typically 13% above single crystals' measured values and 50% above polycrystals', and one in ten was off by a factor of 2."}, "notes": ["The conductivity is a mean over directions, for the perfect lattice as it is at 0 K, whether or not that survives to this temperature.", "The force constants were fitted to the forces in 70 randomly displaced supercells, with Born charges found by perturbation theory with r²SCAN.", "The strongest bonds set the cubic forces' share, which says little of a loosely held atom.", "The carriers' medians are weighted by the heat that each mode carries, and that of the free path needn't be the product of the other two. These medians follow whichever modes still carry the heat, so more scattering can raise them.", "Branches are counted from the lowest at each wavevector.", "The phonons' mesh has 210 wavevectors, and a listed mode's share of the heat is that of all its equivalent wavevectors together. The modes nearest Γ also stand for the longer waves that the mesh misses, so their shares, and those of the lowest frequencies, depend on the mesh.", "Tunnelling between branches is in the conductivity, and is left out of the shares of the heat and of the medians.", "This cell is nearly made up of copies of a smaller one, whose branches it folds together, so tunnelling's share isn't settled. In our test, on structures that a learned potential relaxed and with its forces, practically pure MgO, Si and AlN in cells of 16 to 64 atoms got 11 to 25% less conductivity than in their own cells, and up to 22% of it counted as tunnelling, against under 1%.", "The crystal is taken as perfectly ordered, and any mixing of its elements on one kind of site, as in a solid solution, would usually lower the conductivity, and greatly if their masses differ widely.", "An element's sites are numbered in the order in which the structure lists them.", "Wavevectors q are in the reciprocal axes of the conventional cell.", "The values leave out spin–orbit coupling.", "The remaining notes are on the crystal's structure and ground state.", "The gap in r²SCAN is typically 20 to 30% too narrow, by our tests."], "structure": {"cell": {"a": 14.379, "b": 6.705, "c": 7.425, "beta": 92.48}, "sites": [["Ti", "2a", 0, 0, 0], ["Sn", "2c", 0, 0, 0.5], ["Sn", "4i", 0.1976, 0, 0.1988], ["Sn", "4i", 0.1994, 0, 0.7015], ["Sn", "4i", 0.3992, 0, 0.4013], ["Sn", "4i", 0.4012, 0, 0.9022], ["O", "4g", 0, 0.2987, 0], ["O", "4i", 0.0565, 0, 0.2469], ["O", "4i", 0.1329, 0, 0.9428], ["O", "4i", 0.2599, 0, 0.4554], ["O", "4i", 0.338, 0, 0.1451], ["O", "4i", 0.4618, 0, 0.6567], ["O", "8j", 0.1009, 0.1946, 0.5952], ["O", "8j", 0.1999, 0.3056, 0.1976]], "relaxed_in": "r²SCAN", "starting_structure": "a calculated one from the Materials Project"}, "values": {"conductivity_W_per_m_K": 24, "conductivity_by_axis_W_per_m_K": {"a": 26, "b": 23, "c": 22}, "principal_conductivities_W_per_m_K": [20, 23, 28], "isotopically_pure_conductivity_W_per_m_K": 24, "conductivity_in_100_nm_grains_W_per_m_K": 13, "conductivity_by_axis_within_one_100_nm_grain_W_per_m_K": {"a": 14, "b": 13, "c": 12}, "frequency_below_which_heat_is_carried_in_100_nm_grains_cm-1": {"50%": 117, "90%": 243}, "percent_of_heat_by_the_lowest_three_branches_in_100_nm_grains": 40, "lattice_thermal_diffusivity_mm2_per_s": 9.2, "isochoric_heat_capacity_MJ_per_m3_K": 2.58, "heat_carriers": {"median_free_path_nm": 74, "median_speed_km_per_s": 3.7, "median_lifetime_ps": 19, "percent_of_heat_capacity_that_carries_half_the_heat": 1.3}, "frequency_below_which_heat_is_carried_cm-1": {"50%": 83, "90%": 194}, "percent_of_heat_by_frequency_cm-1": {"0 to 50": 23, "50 to 100": 39, "100 to 150": 18, "150 to 200": 10, "200 to 250": 4, "250 to 300": 2, "over 300": 3}, "percent_of_heat_by_branch": {"1": 26, "2": 20, "3": 15, "4": 6, "5": 3, "6": 1, "7 to 90": 29}, "modes_that_carry_the_most_heat": [{"branch": 3, "at": "q = (1/3, 0, 0)", "equivalent_wavevectors": 2, "frequency_cm-1": 61, "speed_km_per_s": 7.8, "lifetime_ps": 64, "percent_of_heat": 3.3}, {"branch": 2, "at": "q = (0, 1/7, 0)", "equivalent_wavevectors": 2, "frequency_cm-1": 28, "speed_km_per_s": 3.8, "lifetime_ps": 240, "percent_of_heat": 2.6}, {"branch": 1, "at": "q = (1/3, 0, 0)", "equivalent_wavevectors": 2, "frequency_cm-1": 29, "speed_km_per_s": 3.8, "lifetime_ps": 210, "percent_of_heat": 2.5}, {"branch": 1, "at": "q = (0, 0, 1/5)", "equivalent_wavevectors": 2, "frequency_cm-1": 25, "speed_km_per_s": 3.1, "lifetime_ps": 220, "percent_of_heat": 2.2}, {"branch": 1, "at": "q = (1/3, 1/7, 0)", "equivalent_wavevectors": 4, "frequency_cm-1": 36, "speed_km_per_s": 3.7, "lifetime_ps": 110, "percent_of_heat": 2.1}, {"branch": 3, "at": "q = (1/3, 1/7, 0)", "equivalent_wavevectors": 4, "frequency_cm-1": 78, "speed_km_per_s": 7.2, "lifetime_ps": 28, "percent_of_heat": 2.1}, {"branch": 2, "at": "q = (0, 0, 1/5)", "equivalent_wavevectors": 2, "frequency_cm-1": 38, "speed_km_per_s": 4.5, "lifetime_ps": 90, "percent_of_heat": 1.9}, {"branch": 1, "at": "q = (0, 1/7, 1/5)", "equivalent_wavevectors": 4, "frequency_cm-1": 43, "speed_km_per_s": 3.7, "lifetime_ps": 81, "percent_of_heat": 1.8}], "heat_capacity_weighted_anharmonic_linewidth_percent_of_frequency": 0.97, "cubic_forces_at_classical_thermal_displacements_percent_of_harmonic": 14, "four_phonon_percent_of_heat_carrying_phonons_scattering": 4, "tunnelling_percent_of_conductivity": null}, "ground_state": {"method": "r²SCAN", "program": "dft", "energy_above_hull_meV_per_atom": 11, "magnetic_order": "none"}, "notes_on_the_results": {"notes": ["The direction of the lowest principal value lies 27° from c.", "The conductivity would be 4% higher without four-phonon scattering, and 1% higher in the relaxation-time approximation.", "Our own correction for the longest sound waves, which phono3py's mesh samples poorly, gives 14% of the conductivity.", "The grains' walls are taken to scatter every phonon. The conductivity in grains includes 0.87 W/(m K) of tunnelling, which was calculated again with the walls' scattering added to the modes' widths. The values by axis within one grain include tunnelling.", "Tunnelling isn't calculated again for the mean values without four-phonon scattering and with one isotope of each element, but is held at 0.86 W/(m K).", "By the fitted force constants, the lowest optical mode at Γ is 94 cm⁻¹, moving the atoms mostly along b, with 92% of its kinetic energy on Sn (38% on Sn3 and 27% on Sn2); and the lowest mode of the waves that double the cell, at q = (0, 0, 1/2), is 59 cm⁻¹, moving the atoms mostly along b, with 84% of its kinetic energy on Sn (30% on Sn4 and 23% on Sn3) and 16% on O. A mode can be low because its atoms are heavy, so these shares needn't show which atom is held most loosely.", "A separate calculation of its harmonic spectrum, by frozen waves, found no imaginary mode at its own wavevectors."]}, "run_times": {"this_property": ["Drawing of randomly displaced supercells: 4 s on 4 vCPUs (Intel Xeon).", "r²SCAN single point, 47 runs: from 20 s (90 atoms, 4 k-points) to 5.1 min (150 atoms, 2×2×2 k-mesh) on 4 vCPUs, summing to 50 min.", "r²SCAN single point, 11 runs (150 atoms): from 3 s (4 k-points) to 4 s (2×2×2 k-mesh) on one H100 GPU, summing to 34 s.", "r²SCAN single point, 16 runs: from 14 s (120 atoms, 4 k-points) to 31 s (90 atoms, 12 k-points) on 16 vCPUs, summing to 6.1 min.", "r²SCAN DFPT permittivity and Born charges with their ground state (30 atoms, 48 k-points, further k-points of its own for the field's response): 94 s on 16 vCPUs (AMD EPYC).", "phono3py and FourPhonon, phonon Boltzmann transport with three-phonon scattering and randomly sampled four-phonon processes, after a fit of force constants to given forces (30 atoms, 210 three-phonon q-points): 18 min on 16 vCPUs (AMD EPYC).", "Together these used 10 vCPU-hours and 34 s of an H100."]}}